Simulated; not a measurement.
{"property": "capture of carriers at a defect's level", "host": "α-quartz SiO₂", "formula": "SiO2", "space_group": "P3_221", "defect": "P on a site of Si next to a vacancy of Si", "symbol": "P_Si–v_Si", "level": "(-2/-3)", "method": "Every value is calculated by DFT, and not measured, in our plane-wave PAW DFT code. Each is under its method's name: the screened hybrid HSE06; DD-r²SCAN, which is r²SCAN with a share of 1/ε∞ = 0.417 of unscreened exact exchange; the middle-range hybrid HISS; or plain r²SCAN, whose gap is too narrow. The cell has 144 sites, on r²SCAN's lattice, with one mean-value k-point and smooth cutoffs centred on 510 eV (HSE06 and HISS) and 540 eV (DD-r²SCAN and r²SCAN). Each charge's start came from a search of many sites, shapes and spins in r²SCAN and HSE06, on an earlier build. HSE06 relaxed those starts. To find two states that a downhill path joins, one charge's structure is then given the other charge and relaxed. Each method relaxed both states at those spins, and followed each along the line through the minima, with closed shells kept unpolarised. Lower electronic states were searched for at both minima's structures, and not at the other points. The points take a looser SCF tolerance than the default, which moved a test's energy by under 0.2 meV. Where the carrier leaves its orbital on the defect, the difference of the two curves is extended as a straight line. Levels have Kumagai and Oba's correction (Phys. Rev. B 89, 195205), and count from that method's own band edges. The ions beyond the cell are added, as a second vibration that a point charge displaces, to the relaxation energies, Huang–Rhys factors, light, barriers and cross-sections. Cross-sections follow Alkauskas, Yan and Van de Walle (Phys. Rev. B 90, 075202), on each method's anharmonic curves. All take HSE06's electron–phonon coupling with the bands within 26 meV of the edge, uncorrected for the cell's charge, and a point charge's Sommerfeld factor at HSE06's harmonic mean mass. That analysis is by our own code. There is no spin–orbit coupling, dispersion term, vibrational entropy or narrowing of the gap by vibrations.", "lab_check": {"result": "This kind missed most of the marks that were set before it was compared with measurements. Only its levels passed. The figures are HSE06's, mostly for Si, Ge and GaN, and no gate oxide or silicon nitride was checked.", "levels": "Passed in HSE06 and DD-r²SCAN, and missed in the other two. 55 of 57 were found, and missed by 0.13 eV on average (10% of the gap), and by up to 0.67. DD-r²SCAN's missed by 0.13, HISS's by 0.18 and r²SCAN's by 0.28. Differences within a host missed by 0.14 eV, which is 90% of their mean size, though those over 0.2 eV had the right sign in 93% of pairs. The only three in oxides (Ga₂O₃ and ZnO) were all about 0.4 eV too shallow (34 to 71% of their depth). HSE06's gaps of GaN and AlN are 8% too narrow, and the other hybrids' 5 to 16% too wide. Oxides' gaps may be further off.", "relaxation_energies": "Missed. 20 were too large by 0.17 eV on average (53% of the measured mean), as an offset and not a factor, and the other hybrids' were larger still. In GaN about 0.07 eV of that comes from how the measured ones are defined. Changes within a host were good to 28%, and those over 0.1 eV had the right sign in 96% of pairs. Ten phonon energies were 37% too low, largely as they leave out the ions beyond the cell.", "light": "Missed. All 16 energies were too low, by 0.45 eV on average (17%; DD-r²SCAN's missed by 12% and HISS's by 11%) and by up to 1.3 in ZnO, though changes over 0.2 eV within a host all had the right sign. Ten widths in GaN were within 11% on average, but their order was unreliable.", "cross_sections": "Missed badly. 30 of 44 got a value. The 16 that release under three times their relaxation energy were off by a median factor of 10, and by up to 10⁵. The other 14 were off by a median factor of about 6,000, and by up to 10¹⁰ or more, nearly all too low, as were all 7 at attractive centres.", "barriers": "Missed. The cross-sections' own had a value for only 11, which missed by 0.02 eV on average, or as much as their size. Of the 16 classical barriers on the curves, 8 were under 0.1 eV, and the rest were 0.12 to 2.3 eV. So a high barrier or a small cross-section here doesn't show that the real capture is slow."}, "known_error": "A random sample, of 69 levels of 25 defects, was repeated in HSE06 in a cell about twice as large, at one k-point. In gaps over 2 eV the levels moved by 0.3% of the gap on average, the relaxation energies by 1.5% of their mean and the barriers by 5% of theirs. In narrower gaps those were 1.3%, 7% and 27%, the last mostly in a few cases. Cross-sections typically moved under twofold, but at worst by over 10⁵ (in Ge). By the later, fuller set of those repeats, about one in nine distances between the minima, and one in seven Huang–Rhys factors, moved by 10% or more. Searching 26 crossings in all coordinates changed their barriers by about 20% of their mean, and lowered 5 by over 0.1 eV. In a small cell, VASP's HSE06 repeated 172 sums of the two relaxation energies to 0.3% of their mean in the wider gaps, and to 0.5% in the narrower. In one more it ended in another electronic state, and was 55% higher. A barrier that rests on an extended curve is rough. Searching 61 defects again, with three times the random moves, found a lower state at 7 of their 183 stable charges (4%).", "definitions": "Q is the mass-weighted distance along the straight line from the higher charge's minimum (x = 0) to the lower's (x = 1). A charge's relaxation energy is its energy at the other's structure above its own minimum. Its phonon energy is from the cell's curvature along Q about that minimum, and its Huang–Rhys factor counts the phonons in its relaxation. A barrier on the curves is the least classical energy at which the two states meet, with the carrier at its band's edge. Tunnelling or a crossing off the line can make a real activation energy far lower, and a repulsive centre's field adds to it. Marcus's is (released − λ)²/4λ, for the mean relaxation energy λ, where the two are within twofold. A capture is inverted if it releases more than the final charge's relaxation energy. Light's energies are vertical ones, between the level and that band's edge. They're given where they lie in the gap and both charges keep the carrier on the defect, and don't show that it glows. A width is at half height, for a Gaussian. It takes one vibration along the line for all those in the cell, and so is narrower than they would give wherever soft and stiff ones both take part. A cross-section is for direct capture by many phonons alone, into one final structure, and is the coefficient over √(3kT/m), with the density-of-states mass. It leaves out capture through excited or hydrogen-like states, other vibrations, Auger capture and light, so a real one can be far larger. The carrier is taken to be in its band, though many oxides trap holes by themselves. A host's atom between the sites, with an empty site beside it, has sometimes just swung aside by about 1 Å, with its bonds whole. A small v is a vacancy.", "notes_with_values_in_HSE06_unless_they_name_another_method": ["Some of these results are doubtful; see the notes after them."], "band_gap_eV": {"HSE06": 7.82, "DD-r²SCAN": 10.58, "HISS": 8.97, "r²SCAN": 6.61}, "level_above_valence_band_eV": {"HSE06": 4.67, "DD-r²SCAN": 6.79, "HISS": 5.59, "r²SCAN": 3.87}, "distance_between_the_minima_u½Å": {"HSE06": 3.46, "DD-r²SCAN": 3.89, "HISS": 3.88, "r²SCAN": 2.67}, "longest_move_of_an_atom_Å": {"HSE06": 0.3, "DD-r²SCAN": 0.32, "HISS": 0.32, "r²SCAN": 0.23}, "part_of_each_relaxation_energy_from_ions_beyond_the_cell_eV": 0.33, "states": [{"charge": -2, "net_spin_μB": 1, "structure_in_HSE06": "One Si lies between the sites, with 4 O at 1.61 to 1.63 Å. One O lies between the sites, with 2 Si at 1.61 to 1.62 Å. One O lies between the sites, with 2 Si at 1.58 to 1.83 Å. One P lies on a 4-fold site of Si, with 4 O at 1.45 to 1.58 Å. A 4-fold site of Si is empty, 1.66 Å from the Si, 2.43 Å from the O and 5.15 Å from the O. A 4-fold site of Si is empty, 2.81 Å from the Si, 2.45 Å from the O and 2.64 Å from the O. A 2-fold site of O is empty, 1.73 Å from the Si, 1.13 Å from the O and 3.72 Å from the O. A 2-fold site of O is empty, 2.72 Å from the Si, 1.55 Å from the O and 1.44 Å from the O.", "relaxation_energy_eV": {"HSE06": 1.15, "DD-r²SCAN": 1.45, "HISS": 1.45, "r²SCAN": 0.81}, "phonon_energy_meV": {"HSE06": 27, "DD-r²SCAN": 25, "HISS": 25, "r²SCAN": 23}, "Huang_Rhys_factor": {"HSE06": 33.0, "DD-r²SCAN": 48.0, "HISS": 48.0, "r²SCAN": 23.0}}, {"charge": -3, "net_spin_μB": 0, "structure_in_HSE06": "One Si lies between the sites, with 4 O at 1.60 to 1.62 Å. One O lies between the sites, with 2 Si at 1.60 to 1.62 Å. One O lies between the sites, with 2 Si at 1.58 to 1.82 Å. One P lies on a 4-fold site of Si, with 4 O at 1.45 to 1.59 Å. A 4-fold site of Si is empty, 1.67 Å from the Si, 2.44 Å from the O and 5.18 Å from the O. A 4-fold site of Si is empty, 2.80 Å from the Si, 2.45 Å from the O and 2.68 Å from the O. A 2-fold site of O is empty, 1.74 Å from the Si, 1.16 Å from the O and 3.76 Å from the O. A 2-fold site of O is empty, 2.72 Å from the Si, 1.53 Å from the O and 1.48 Å from the O.", "relaxation_energy_eV": {"HSE06": 1.42, "DD-r²SCAN": 1.47, "HISS": 1.47, "r²SCAN": 0.94}, "phonon_energy_meV": {"HSE06": 29, "DD-r²SCAN": 26, "HISS": 26, "r²SCAN": 27}, "Huang_Rhys_factor": {"HSE06": 40.0, "DD-r²SCAN": 46.0, "HISS": 46.0, "r²SCAN": 25.0}}], "electron_capture": {"reaction": "P_Si–v_Si(-2) + e⁻ → P_Si–v_Si(-3)", "centre": "repulsive", "energy_released_eV": {"HSE06": 3.15, "DD-r²SCAN": 3.79, "HISS": 3.39, "r²SCAN": 2.74}, "Marcus's_barrier_eV": {"HSE06": 0.68, "DD-r²SCAN": 0.93, "HISS": 0.63, "r²SCAN": 1.0}, "emitted_light_eV": {"HSE06": 1.74, "DD-r²SCAN": 2.32, "HISS": 1.91, "r²SCAN": 1.8}, "its_width_at_0_K_eV": {"HSE06": 0.62, "DD-r²SCAN": 0.61, "HISS": 0.61, "r²SCAN": 0.57}, "absorbed_light_that_frees_the_carrier_eV": {"HSE06": 4.3, "DD-r²SCAN": 5.24, "HISS": 4.84, "r²SCAN": 3.55}, "doubts_on_the_cross_section": "A point charge overstates the repulsion of so heavy or weakly screened a carrier.", "direct_multiphonon_cross_section_at_300_K_cm²": {"HSE06": "under 1e-24", "DD-r²SCAN": "under 1e-24", "HISS": "under 1e-24", "r²SCAN": "under 1e-24"}, "in_HSE06": {"coupling_eV_per_u½Å": 0.0083, "coupling_taken_at": "P_Si–v_Si(-3)", "Sommerfeld_factor_at_300_K": 1.3e-08}}, "hole_capture": {"reaction": "P_Si–v_Si(-3) + h⁺ → P_Si–v_Si(-2)", "centre": "attractive", "energy_released_eV": {"HSE06": 4.67, "DD-r²SCAN": 6.79, "HISS": 5.59, "r²SCAN": 3.87}, "barrier_rests_on_an_extended_curve_in": "HSE06, DD-r²SCAN, HISS and r²SCAN", "barrier_on_the_curves_eV": {"HSE06": "over 2.5", "DD-r²SCAN": "over 2.5", "HISS": "over 2.5", "r²SCAN": "over 2.5"}, "Marcus's_barrier_eV": {"HSE06": 2.23, "DD-r²SCAN": "over 2.5", "HISS": "over 2.5", "r²SCAN": "over 2.5"}, "emitted_light_eV": {"HSE06": 3.52, "DD-r²SCAN": 5.34, "HISS": 4.13, "r²SCAN": 3.06}, "its_width_at_0_K_eV": {"HSE06": 0.53, "DD-r²SCAN": 0.62, "HISS": 0.62, "r²SCAN": 0.53}, "absorbed_light_that_frees_the_carrier_eV": {"HSE06": 6.08, "DD-r²SCAN": 8.26, "HISS": 7.06, "r²SCAN": 4.81}, "doubts_on_the_cross_section": "In HSE06 the capture releases over three times its relaxation energy, where one vibration gives far too little, and other routes usually take over. An attractive centre often captures much faster through its hydrogen-like states.", "direct_multiphonon_cross_section_at_300_K_cm²": {"HSE06": "under 1e-24", "DD-r²SCAN": "under 1e-24", "HISS": "under 1e-24", "r²SCAN": "under 1e-24"}, "in_HSE06": {"coupling_eV_per_u½Å": 0.024, "coupling_taken_at": "P_Si–v_Si(-2)", "Sommerfeld_factor_at_300_K": 190.0}}, "agreement_between_methods": {"the_level_lies": {"in the gap's upper half": "HSE06, DD-r²SCAN, HISS and r²SCAN"}, "the_lower_barrier_on_the_curves_is": {"the electron's": "HSE06, DD-r²SCAN, HISS and r²SCAN"}, "the_electron's_capture_is": {"inverted": "HSE06, DD-r²SCAN, HISS and r²SCAN"}, "the_hole's_capture_is": {"inverted": "HSE06, DD-r²SCAN, HISS and r²SCAN"}, "range_of_λ_among_the_hybrids_as_percent_of_its_mean": 13}, "atoms_in_HSE06": {"orbital_that_takes_the_carrier": "By Löwdin's projections at x = 0.5 and one k-point, which can make like atoms differ, it has 85% on O11 (mostly p), and 5% on the half of the atoms that is furthest from the defect.", "bonds_and_near_distances_that_change_most_Å_from_-2_to_-3": ["O11–O9 2.947 → 3.086", "Si4–O11 1.648 → 1.528", "O2–O3 3.113 → 3.217", "O11–O3 2.917 → 3.001", "Si4–O13 1.601 → 1.666", "O12–Si4 1.609 → 1.673", "O14–Si4 1.610 → 1.662", "O14–Si6 1.610 → 1.575", "Si5–O12 1.611 → 1.587"], "columns": "atom | place at x = 0, in Å from the defect's middle | move to x = 1, in Å | moments at x = 0 and 1, in μB | Bader charges likewise", "nearest_atoms": ["Si1 | -0.67 -1.01 1.30 | 0.00 -0.01 -0.01 | 0.00 0.00 | 3.35 3.35", "O1 | 0.66 -0.56 0.52 | -0.01 0.06 0.03 | 0.00 0.00 | -1.67 -1.67", "O2 | 1.51 1.47 -1.16 | 0.01 0.07 0.02 | 0.00 0.00 | -1.65 -1.65", "P1 | -2.32 2.32 -2.80 | 0.02 0.01 0.12 | 0.00 0.00 | 3.88 3.88", "Si2 | 1.70 0.64 0.18 | -0.02 0.05 0.01 | 0.00 0.00 | 3.33 3.33", "O3 | -1.54 1.80 -1.70 | -0.12 0.12 0.25 | 0.01 0.00 | -1.51 -1.51", "O4 | -1.51 2.90 -4.00 | 0.14 -0.06 0.17 | 0.00 0.00 | -1.64 -1.64", "O5 | -3.28 1.31 -3.51 | 0.07 -0.01 0.08 | 0.00 0.00 | -1.64 -1.64", "O6 | -3.29 3.48 -2.35 | 0.01 0.07 -0.05 | 0.00 0.00 | -1.64 -1.64", "O7 | -0.76 -2.62 1.35 | 0.07 -0.01 0.00 | 0.00 0.00 | -1.67 -1.68", "O8 | -0.91 -0.47 2.79 | 0.00 -0.04 0.01 | 0.00 0.00 | -1.68 -1.68", "O9 | -1.89 -0.43 0.40 | -0.03 -0.05 0.01 | 0.00 0.00 | -1.67 -1.67", "O10 | 1.05 -2.25 3.85 | 0.09 -0.02 0.08 | 0.00 0.00 | -1.61 -1.62", "Si3 | 2.42 2.17 -2.59 | 0.00 -0.01 -0.01 | 0.00 0.00 | 3.35 3.35", "O11 | -1.05 -0.99 -2.37 | -0.02 0.19 -0.17 | 0.88 0.00 | -0.85 -1.61", "Si4 | 0.09 -1.99 -3.02 | -0.16 0.13 0.02 | 0.05 0.00 | 3.32 3.29", "O12 | 1.12 -2.60 -1.94 | -0.11 0.06 0.03 | 0.00 0.00 | -1.68 -1.68", "Si5 | 1.62 -3.96 -1.24 | -0.06 0.07 -0.05 | 0.00 0.00 | 3.35 3.34", "O13 | 0.94 -1.28 -4.18 | 0.03 -0.10 -0.04 | 0.01 0.00 | -1.68 -1.69", "O14 | -0.85 -3.15 -3.61 | 0.06 -0.08 0.01 | 0.03 0.00 | -1.66 -1.69", "Si6 | -1.01 -4.24 -4.79 | 0.04 -0.01 0.00 | 0.00 0.00 | 3.35 3.34"]}, "curves_in_HSE06": {"columns": "x | Q in u½Å | the cell's energy in eV above its own minimum, of P_Si–v_Si(-2) | of P_Si–v_Si(-3). Brackets mark a point that the curve leaves out, as one charge's electrons are changing their state there or before it, and a dash one that wasn't obtained.", "points": ["-1.61 | -5.57 | 2.610 | 6.537", "-1.19 | -4.10 | 1.404 | 4.699", "-0.78 | -2.68 | 0.599 | 3.192", "-0.37 | -1.28 | 0.137 | 1.967", "0.00 | 0.00 | 0.000 | 1.083", "0.25 | 0.86 | 0.063 | 0.623", "0.50 | 1.73 | 0.256 | 0.283", "0.75 | 2.59 | 0.522 | 0.072", "1.00 | 3.46 | 0.818 | 0.000", "1.35 | 4.66 | 1.307 | 0.147", "1.71 | 5.89 | (1.922) | 0.605", "2.07 | 7.15 | – | 1.400", "2.45 | 8.48 | – | 2.594"]}, "host_crystal": {"primitive_cell_Å": ["4.9192 0.0000 0.0000", "-2.4596 4.2602 0.0000", "0.0000 0.0000 5.4160"], "supercell_matrix": [[-2, 1, 0], [-2, -3, 0], [2, 1, 2]], "nearest_image_Å": 13, "means_over_directions_in_r²SCAN": {"optical_permittivity": 2.4, "static_permittivity": 4.5, "mean_longitudinal_optical_phonon_meV": 124}, "masses_of_one_band_and_valley_in_HSE06": {"electron": {"density_of_states": 0.49, "harmonic_mean": 0.49}, "hole": {"density_of_states": 4.2, "harmonic_mean": 3.0}}}, "notes_on_the_results": {"notes_with_values_in_HSE06_unless_they_name_another_method": ["This P_Si–v_Si(-2) lies 0.27 eV above the lowest that was found at that charge, and so is metastable. The level between the two charges' lowest states is at 4.94 eV from the valence band's edge.", "P_Si–v_Si(-2) is never the lowest charge (a negative U), by at least 0.15 eV: -1 and -3 are equal at 5.09 eV from the valence band's edge.", "In HSE06, DD-r²SCAN, HISS and r²SCAN the charge correction of P_Si–v_Si(-3) is large or fits poorly, so the level is less sure.", "In DD-r²SCAN, HISS and r²SCAN the charge correction of P_Si–v_Si(-2) is large or fits poorly, so the level is less sure.", "In r²SCAN P_Si–v_Si(-2) has a partly filled level, so its values are less sure.", "A level that involves a strongly relaxed state can depend on the cell. "]}, "run_times": ["HSE06 relaxation and search for lower electronic states in our DFT code, 4 runs (143 atoms): 21 to 39 s each on one H100.", "HSE06 in our DFT code: both charges' relaxations, the points of both curves, and the searches for lower electronic states (143 atoms): 176 s on one H100.", "HSE06 relaxation of the perfect supercell, and band edges in the primitive cell, in our DFT code (144 atoms): 15 s on one H200.", "HSE06 electron–phonon couplings with the band edges in our DFT code (143 atoms): 116 s on one H100.", "DD-r²SCAN in our DFT code: both charges' relaxations, the points of both curves, and the searches for lower electronic states (143 atoms): 243 s on one H100.", "DD-r²SCAN relaxation of the perfect supercell, and band edges in the primitive cell, in our DFT code (144 atoms): 14 s on one H200.", "HISS in our DFT code: both charges' relaxations, the points of both curves, and the searches for lower electronic states (143 atoms): 239 s on one H100.", "HISS relaxation of the perfect supercell, and band edges in the primitive cell, in our DFT code (144 atoms): 24 s on one H200.", "r²SCAN in our DFT code: both charges' relaxations, the points of both curves, and the searches for lower electronic states (143 atoms): 809 s on 32 vCPUs (AMD EPYC 9755).", "r²SCAN relaxation of the perfect supercell, and band edges in the primitive cell, in our DFT code (144 atoms): 10 s on 32 vCPUs (AMD EPYC)."]}